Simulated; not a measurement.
{"formula": "LaY2Rh9", "space_group": "R-3m", "property": "band gap", "method": {"name": "HSE06, without phonons or spin–orbit coupling", "program": "dft", "known_error": "In our tests HSE06 closed several narrow gaps, of up to 0.3 eV, and an optical one of 0.75 eV. A zero can also be false where the real crystal has a lower symmetry."}, "structure": {"cell": {"a": 5.267, "c": 26.082}, "sites": [["La", "3a", 0, 0, 0], ["Y", "6c", 0, 0, 0.1393], ["Rh", "3b", 0, 0, 0.5], ["Rh", "6c", 0, 0, 0.3328], ["Rh", "18h", 0.1666, 0.8334, 0.2501]], "relaxed_in": "r²SCAN", "starting_structure": "a calculated one from the Alexandria database"}, "values": {"band_gap_eV": 0.0}, "ground_state": {"method": "r²SCAN", "program": "dft", "energy_above_hull_meV_per_atom": 0, "band_gap_eV": 0.0, "magnetic_order": "none"}, "run_times": {"this_property": ["HSE06 single point with band energies (12 atoms, 75 k-points, bands at 10 k-points): 38 s on 16 vCPUs (AMD EPYC)."]}}